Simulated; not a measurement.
{"formula": "CdZn4Se5", "space_group": "P3m1", "property": "dielectric response", "method": {"name": "r²SCAN perturbation theory, at 0 K", "program": "dft", "known_error": "In our tests against measurements, in r²SCAN, electronic permittivities of main-group and closed-shell compounds were typically 4% too high (65 crystals), and static ones under 20 were 4% off (85, mostly measured at room temperature)."}, "notes": ["In our tests on crystals that have gaps under 1.5 eV and no Pb or Bi, the electronic permittivity was up to 40% off.", "The indices and the reflectance, at normal incidence, hold well below the gap and above the vibrations, and the polarisability is by Clausius and Mossotti's relation. A single permittivity is a mean over directions, and the single index and the reflectance follow from the mean electronic permittivity. The principal indices are listed lowest first, and the birefringence is their spread.", "Tensors have x along a and y in the plane of a and b, and a Born tensor is that of the atom at its site's listed position, with a row for each direction of the field. An element's sites are numbered in the structure's order.", "The listed frequencies are harmonic, at Γ and transverse, with each degenerate set given once. Stability away from Γ wasn't calculated.", "The static permittivity is for a cell that keeps its shape, so it leaves out any part from a piezoelectric strain.", "The remaining notes are on the crystal's structure and ground state.", "The gap in r²SCAN is typically 20 to 30% too narrow, by our tests."], "caution": "Some of these results are doubtful; see the notes after them.", "structure": {"cell": {"a": 4.056, "c": 33.552}, "sites": [["Cd", "1a", 0, 0, 0], ["Cd", "1a", 0, 0, 0.2086], ["Zn", "1a", 0, 0, 0.4083], ["Zn", "1a", 0, 0, 0.6026], ["Zn", "1a", 0, 0, 0.7969], ["Zn", "1b", "1/3", "2/3", 0.1024], ["Zn", "1b", "1/3", "2/3", 0.3112], ["Zn", "1b", "1/3", "2/3", 0.5055], ["Zn", "1b", "1/3", "2/3", 0.6997], ["Zn", "1b", "1/3", "2/3", 0.8938], ["Se", "1a", 0, 0, 0.0787], ["Se", "1a", 0, 0, 0.2872], ["Se", "1a", 0, 0, 0.4816], ["Se", "1a", 0, 0, 0.6758], ["Se", "1a", 0, 0, 0.8701], ["Se", "1b", "1/3", "2/3", 0.1753], ["Se", "1b", "1/3", "2/3", 0.3844], ["Se", "1b", "1/3", "2/3", 0.5787], ["Se", "1b", "1/3", "2/3", 0.773], ["Se", "1b", "1/3", "2/3", 0.9667]], "relaxed_in": "r²SCAN", "starting_structure": "a calculated one from the Alexandria database"}, "values": {"static_permittivity": 9.5, "electronic_permittivity": 6.37, "ionic_permittivity": 3.13, "refractive_index": 2.52, "principal_refractive_indices": [2.512, 2.512, 2.55], "birefringence": 0.038, "reflectance_below_the_gap": 0.187, "electronic_polarisability_Å3_per_formula_unit": 36.6, "static_permittivity_tensor": [[9.37, 0, 0], [0, 9.37, 0], [0, 0, 9.76]], "electronic_permittivity_tensor": [[6.31, 0, 0], [0, 6.31, 0], [0, 0, 6.5]], "born_charges_e": [{"site": "Cd1", "mean": 2.09, "tensor": [[2.01, 0, 0], [0, 2.01, 0], [0, 0, 2.26]]}, {"site": "Cd2", "mean": 2.1, "tensor": [[2.01, 0, 0], [0, 2.01, 0], [0, 0, 2.27]]}, {"site": "Zn1", "mean": 2.07, "tensor": [[2.04, 0, 0], [0, 2.04, 0], [0, 0, 2.14]]}, {"site": "Zn2", "mean": 2.07, "tensor": [[2.04, 0, 0], [0, 2.04, 0], [0, 0, 2.15]]}, {"site": "Zn3", "mean": 2.07, "tensor": [[2.03, 0, 0], [0, 2.03, 0], [0, 0, 2.14]]}, {"site": "Zn4", "mean": 2.06, "tensor": [[2.04, 0, 0], [0, 2.04, 0], [0, 0, 2.1]]}, {"site": "Zn5", "mean": 2.06, "tensor": [[2.06, 0, 0], [0, 2.06, 0], [0, 0, 2.05]]}, {"site": "Zn6", "mean": 2.07, "tensor": [[2.04, 0, 0], [0, 2.04, 0], [0, 0, 2.15]]}, {"site": "Zn7", "mean": 2.07, "tensor": [[2.04, 0, 0], [0, 2.04, 0], [0, 0, 2.15]]}, {"site": "Zn8", "mean": 2.07, "tensor": [[2.01, 0, 0], [0, 2.01, 0], [0, 0, 2.19]]}, {"site": "Se1", "mean": -2.08, "tensor": [[-2.11, 0, 0], [0, -2.11, 0], [0, 0, -2.0]]}, {"site": "Se2", "mean": -2.08, "tensor": [[-2.09, 0, 0], [0, -2.09, 0], [0, 0, -2.05]]}, {"site": "Se3", "mean": -2.07, "tensor": [[-2.04, 0, 0], [0, -2.04, 0], [0, 0, -2.14]]}, {"site": "Se4", "mean": -2.07, "tensor": [[-2.04, 0, 0], [0, -2.04, 0], [0, 0, -2.15]]}, {"site": "Se5", "mean": -2.07, "tensor": [[-2.06, 0, 0], [0, -2.06, 0], [0, 0, -2.1]]}, {"site": "Se6", "mean": -2.07, "tensor": [[-1.93, 0, 0], [0, -1.93, 0], [0, 0, -2.36]]}, {"site": "Se7", "mean": -2.08, "tensor": [[-2.04, 0, 0], [0, -2.04, 0], [0, 0, -2.14]]}, {"site": "Se8", "mean": -2.07, "tensor": [[-2.04, 0, 0], [0, -2.04, 0], [0, 0, -2.15]]}, {"site": "Se9", "mean": -2.07, "tensor": [[-2.04, 0, 0], [0, -2.04, 0], [0, 0, -2.15]]}, {"site": "Se10", "mean": -2.07, "tensor": [[-1.93, 0, 0], [0, -1.93, 0], [0, 0, -2.36]]}], "infrared_active_frequencies_cm-1": [19, 19, 31, 35, 40, 43, 46, 47, 49, 53, 54, 87, 91, 124, 128, 151, 155, 166, 183, 183, 191, 192, 192, 193, 193, 193, 194, 195, 196, 207, 209, 217, 224, 230, 236, 239, 242, 244], "permittivity_that_each_adds": [0.01, 0.0, 0.0, 0.0, 0.01, 0.0, 0.0, 0.0, 0.0, 0.0, 0.0, 0.0, 0.0, 0.0, 0.0, 0.01, 0.0, 0.0, 0.0, 0.32, 0.05, 0.0, 0.0, 0.67, 0.23, 0.0, 0.06, 0.09, 1.28, 0.17, 0.21, 0.01, 0.0, 0.0, 0.0, 0.0, 0.0, 0.0], "other_optical_frequencies_cm-1": [], "highest_polar_longitudinal_frequency_cm-1": 246}, "ground_state": {"method": "r²SCAN", "program": "dft", "energy_above_hull_meV_per_atom": 20, "magnetic_order": "none"}, "notes_on_the_results": {"notes": ["The k-mesh may be coarse for the vibrations. It wasn't refined further, since a small error in their forces would change the static permittivity by under 4%.", "The least direct gap is only 1.35 eV in r²SCAN, whose gaps are usually too narrow, so the electronic permittivity and the figures that grow with it may be too large. In our tests r²SCAN's ε∞ was 7% above measurement in GaAs, but 29% in Cu₂O, whose band edge has d states.", "Of the 3.13 that the ions add to the mean permittivity, 1.28 comes from the vibration at 196 cm⁻¹ (kinetic energy 54% Zn and 46% Se), 0.67 from that at 193 cm⁻¹ (64% Se, 19% Zn and 17% Cd) and 0.32 from that at 183 cm⁻¹ (63% Se and 37% Cd). The polar vibrations' mean frequency, weighted by what each adds and taken over inverse squares, is 195 cm⁻¹. That leaves out those under 183 cm⁻¹, which together add only 0.04.", "The lowest optical vibration's kinetic energy is 50% Se, 33% Zn and 17% Cd, and the highest one's 52% Zn and 47% Se.", "The lowest frequency is too near zero to tell whether the crystal would distort, since for such a vibration a real one under 20 cm⁻¹ can't be told from an imaginary one.", "The remaining notes are on the crystal's structure and ground state.", "Another structure of this formula, one from the Materials Project in space group I-4m2, lies 11 meV per atom below the crystal."]}, "run_times": {"this_property": ["r²SCAN DFPT Γ-point phonons, permittivity and Born charges with their ground state (20 atoms, 64 k-points, 242-point k-mesh for the density and further k-points of its own for the field's response): 5.1 min on 16 vCPUs (Intel Xeon)."]}}